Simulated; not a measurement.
{"formula": "VMoNi14", "space_group": "P4/mmm", "property": "altermagnetism and spin splitting", "method": {"name": "r²SCAN", "program": "dft", "known_error": "Its classing of a given order agreed with a second analysis for all 137 antiferromagnets in our tests, so it is as sure as the calculated order and structure."}, "notes": ["The remaining notes are on the crystal's structure and ground state.", "r²SCAN can give a metal moments that are too large, or that the real one lacks, and can choose the wrong order."], "caution": "The crystal's structure or ground state is in some doubt; see the notes after the results.", "values": {"is_altermagnet": false, "largest_spin_moment_within_a_sphere_μB": 0.79}, "structure": {"cell": {"a": 4.988, "c": 6.993}, "sites": [["V", "1a", 0, 0, 0], ["Mo", "1c", 0.5, 0.5, 0], ["Ni", "1b", 0, 0, 0.5], ["Ni", "1d", 0.5, 0.5, 0.5], ["Ni", "2e", 0, 0.5, 0.5], ["Ni", "2f", 0, 0.5, 0], ["Ni", "8r", 0.2478, 0.2478, 0.2518]], "relaxed_in": "r²SCAN", "starting_structure": "a calculated one from the Alexandria database"}, "ground_state": {"method": "r²SCAN", "program": "dft", "energy_above_hull_meV_per_atom": 33, "magnetic_order": "antiferromagnetic", "kind_of_order_is_decided_in_this_method": false}, "notes_on_the_results": {"notes": ["In the calculated order, spins are parallel out to 5.58 Å, and opposed in all of the Ni1–Ni1 pairs at 6.99 Å and in all of the Ni2–Ni2 pairs at 6.99 Å. That leaves out the Ni atoms with smaller moments. An element's sites are numbered as they come in the structure. The real crystal's pattern can be another.", "It isn't an altermagnet, since a translation takes one spin's atoms to the other's, which makes the two spins' bands the same at every k-point. None of the orders that were searched is one.", "The remaining notes are on the crystal's structure and ground state.", "The magnetic order is undecided, since the lowest states are too close to rank with confidence."]}}